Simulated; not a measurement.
{"formula": "RhPtZnGa", "space_group": "Pmmm", "property": "Bader charges", "method": {"name": "r²SCAN, with Bader's analysis of the density", "program": "our DFT code", "known_error": "In our tests on over 100 crystals, our DFT code's and VASP's mean charges of an element differed by 0.01 e in the median, and by about 0.3 e at most, in perchlorates, where our DFT code's match a calculation with all the electrons."}, "notes": ["A Bader charge is not an oxidation state: in a salt it's usually smaller, and in an alloy it also counts how the atoms share the space.", "Our own script averages the atoms' charges, and gives any maximum of the density on a bond between two like atoms of a non-metal or metalloid to those atoms.", "Electrons between the atoms, as in an electride, count as an atom's unless the density has a maximum there.", "The values leave out spin–orbit coupling."], "structure": {"cell": {"a": 3.298, "b": 4.076, "c": 4.131}, "sites": [["Rh", "1a", 0, 0, 0], ["Pt", "1g", 0, 0.5, 0.5], ["Zn", "1d", 0.5, 0, 0.5], ["Ga", "1f", 0.5, 0.5, 0]], "relaxed_in": "r²SCAN", "starting_structure": "a calculated one from the Alexandria database"}, "values": {"mean_charges_e": {"Rh": -0.47, "Pt": -0.88, "Zn": 0.61, "Ga": 0.74}, "mean_basin_volumes_Å3": {"Rh": 16.1, "Pt": 18.5, "Zn": 10.1, "Ga": 10.8}}, "ground_state": {"method": "r²SCAN", "program": "our DFT code", "energy_above_hull_meV_per_atom": 37, "magnetic_order": "none"}, "repeats": [{"of": "Bader's analysis", "report": ["The program critic2 divided VASP's r²SCAN density of our DFT code's structure among the atoms by Bader's method.", "Bader charges, in e, as each element's mean: Rh −0.47, Pt −0.87, Zn +0.61 and Ga +0.74."]}], "run_times": {"this_property": ["Our DFT code, r²SCAN single point with Bader charges (4 atoms, 3,696 k-points): 30 s on 4 vCPUs (AMD EPYC)."]}}